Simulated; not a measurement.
{"formula": "RbNbOBr2Cl2", "space_group": "C2", "property": "effective masses", "method": {"name": "r²SCAN+rVV10 without spin–orbit coupling or phonons, as the bare bands' conductivity masses, averaged over each edge's carriers at 300 K", "program": "The DFT code and BoltzTraP2 26.3.1", "known_error": "In our tests against HSE06 with spin–orbit coupling, r²SCAN's mean masses were 8% off for the electrons of 12 semiconductors and 13% off for the holes of nine, which were mostly too light."}, "notes": ["A carrier's mass is the harmonic mean over directions.", "The distance to the next band is the least at one k-point, among the states within 0.1 eV of the edge.", "Coordinates of k are in the reciprocal axes of the conventional cell.", "The remaining notes are on the crystal's structure and ground state.", "The gap of a halide in r²SCAN+rVV10 is typically 25 to 35% too narrow, by our tests."], "caution": "The crystal's structure or ground state is in some doubt; see the notes after the results.", "structure": {"cell": {"a": 12.51, "b": 4.024, "c": 7.73, "beta": 109.05}, "sites": [["Rb", "2a", 0, 0, 0], ["Nb", "2b", 0, 0.4329, 0.5], ["O", "2b", 0, 0.9969, 0.5], ["Br", "4c", 0.1583, 0.5062, 0.8062], ["Cl", "4c", 0.1351, 0.5052, 0.3449]], "relaxed_in": "r²SCAN+rVV10", "starting_structure": "a calculated one from the Open Quantum Materials Database"}, "values": {"electron_mass_mₑ": 2.5, "electron_masses_by_direction_mₑ": {"at 9° from the normal to the ab plane": 1.1, "along b": 5.9, "at 9° from a": 12}, "electron_density_of_states_mass_mₑ": 3.4, "effective_density_of_conduction_states_at_300_K_per_cm3": 1.6e+20, "conduction_bottom_at": "zone-boundary point k = (1, 0, 0)", "distance_to_the_next_conduction_band_eV": 0.63, "hole_mass_mₑ": 1.9, "hole_masses_by_direction_mₑ": {"along b": 0.93, "at 25° from [101]": 2.1, "at 2° from [10−1]": 29}, "hole_density_of_states_mass_mₑ": 3.7, "effective_density_of_valence_states_at_300_K_per_cm3": 1.8e+20, "valence_top_at": "zone-boundary point k = (1, 0, −0.5)", "distance_to_the_next_valence_band_eV": 0.21}, "ground_state": {"method": "r²SCAN+rVV10", "program": "dft", "energy_above_hull_meV_per_atom": 3, "magnetic_order": "none"}, "notes_on_the_results": {"notes": ["The remaining notes are on the crystal's structure and ground state.", "The crystal's strongest bonds, judged by their lengths, formed layers before its relaxation, and now form a three-dimensional network."]}, "run_times": {"this_property": ["r²SCAN+rVV10 single point with band energies (7 atoms, 60 k-points, bands at 86 k-points): 11 s on 4 vCPUs (AMD EPYC).", "r²SCAN+rVV10 single point with band energies, 4 runs (7 atoms, 60 k-points): from 8 s (bands at 254 k-points) to 10 s (bands at 320 k-points) on 16 vCPUs (AMD EPYC), summing to 36 s.", "BoltzTraP2, band interpolation and Boltzmann transport (7 atoms, 5 bands, 598 irreducible k-points): 6 s on 4 vCPUs (Intel Xeon).", "Together these used 11 vCPU-minutes."]}}